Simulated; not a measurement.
{"formula": "Pd8AgZn2", "space_group": "C2/m", "property": "optical response and colour of a metal", "method": {"name": "r²SCAN", "program": "dft", "known_error": "In our tests on 21 metals, its reflectance near 633 nm missed the measured one by 4 percentage points in the median, but by 19 to 28 in copper, TiN and AuAl₂, and in an earlier test by 38 in VN."}, "notes": ["The spectrum is that of independent particles, without local fields or spin–orbit coupling. The free electrons' damping isn't calculated, but taken as 0.1 eV. The transitions between bands are smeared by 0.1 eV, and their lifetimes, which would smooth peaks and dips, are left out.", "A reflectance is a flat surface's at normal incidence, and the colour is that of its mirror reflection in daylight. They and ε are means over polarisations. The film is free-standing and has that mean ε, and the sunlight is AM1.5G. The sphere is far smaller than the wavelength, and a value for a range is a mean over photon energy.", "The lowest plasmon is taken as the first energy at which ε₁ rises through zero with an ε₂ under 2, or under 5 if that zero is sharp."], "structure": {"cell": {"a": 13.774, "b": 3.963, "c": 6.297, "beta": 108.49}, "sites": [["Pd", "4i", 0.0997, 0, 0.466], ["Pd", "4i", 0.1822, 0, 0.9182], ["Pd", "4i", 0.3538, 0, 0.7935], ["Pd", "4i", 0.4531, 0, 0.2734], ["Ag", "2a", 0, 0, 0], ["Zn", "4i", 0.2751, 0, 0.3524]], "relaxed_in": "r²SCAN", "starting_structure": "a calculated one from the Alexandria database"}, "values": {"unscreened_plasma_energy_of_free_electrons_eV": 4.07, "least_unscreened_plasma_energy_over_polarisations_eV": 3.62, "polarisation_of_plasmon_and_onset": "in the direction in which the crystal conducts best", "lowest_plasmon_eV": null, "interband_onset_eV": null, "reflectance_percent": {"450 nm": 56, "550 nm": 62, "633 nm": 65, "650 nm": 65}, "permittivity_at_633_nm": {"ε1": -9.9, "ε2": 19}, "interband_ε2": {"0.5 eV": 88, "0.75 eV": 65, "1 eV": 51, "1.25 eV": 34, "1.5 eV": 27, "2 eV": 18, "3 eV": 11, "5 eV": 5.3}, "plasmonic_quality_−ε1/ε2_at_633_nm": 0.52, "colour_CIELAB": {"L*": 83, "a*": 1, "b*": 5, "C*": 5}, "sunlight_absorbed_by_an_opaque_piece_percent": 33, "daylight_through_a_10_nm_film_percent": 26, "width_of_hyperbolic_range_eV": 0.0, "absorption_of_a_small_sphere_in_water_um2_per_um3": {"400 to 700 nm": 19, "700 to 1350 nm": 4.1}, "mean_interband_ε2_from_800_to_2500_nm": 50}, "ground_state": {"method": "r²SCAN", "program": "dft", "energy_above_hull_meV_per_atom": 13, "magnetic_order": "none"}, "notes_on_the_results": {"notes": ["The free electrons' plasma energy is 4.07 eV (4.6 at 47° from c, 4.0 along b and 3.6 at 29° from a). The plasmon is given for light polarised in the direction in which the crystal conducts best. That polarisation's ε₁ first rises through zero at 7.12 eV, but with an ε₂ of 2.4 that is too damped to count as a plasmon. With such a loss a zero counts only if its width is under a fifth of its energy, and this one's width is 3.96 eV. That polarisation has no plasmon up to 24 eV.", "For light polarised in the direction in which the crystal conducts best, the ε₂ of the transitions between bands is already over 1 at 0.3 eV, the lowest energy that is looked at, so no onset is given.", "At 633 nm, depending on the polarisation, the reflectance runs from 62 to 67%, a contrast of 5 points.", "The absorption of a small sphere of it in water has no strong, clear peak between 0.5 and 5 eV, but rises to 91 μm² per μm³ by 5 eV. The sphere's plasmon needs ε₁ near −3.5 and a small ε₂.", "From 7.10 eV to 7.18 eV, ε₁ is negative for one polarisation and positive for another. But to count as hyperbolic it has to be larger in size than ε₂ in both, and no such range is 0.05 eV wide. Within that stretch it comes nearest at 7.13 eV, where ε is −0.06 + 2.6i along b and 0.04 + 2.5i perpendicular to the bc plane."]}, "run_times": {"this_property": ["r²SCAN single point with independent-particle optics (11 atoms, 432 k-points, 186 bands, k·p interpolation between the k-points): 1.7 min on 16 vCPUs (AMD EPYC)."]}}